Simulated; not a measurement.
{"formula": "Cs2NaMn(CN)6", "space_group": "P2_1/c", "property": "Bader charges", "method": {"name": "r²SCAN, with Bader's analysis of the density", "program": "our DFT code", "known_error": "In our tests on over 100 crystals, our DFT code's and VASP's mean charges of an element differed by 0.01 e in the median, and by about 0.3 e at most, in perchlorates, where our DFT code's match a calculation with all the electrons."}, "notes": ["A Bader charge is not an oxidation state: in a salt it's usually smaller, and in an alloy it also counts how the atoms share the space.", "Our own script averages the atoms' charges, and gives any maximum of the density on a bond between two like atoms of a non-metal or metalloid to those atoms.", "The remaining notes are on the crystal's structure and ground state.", "r²SCAN can choose the wrong magnetic order, or give one to a crystal that really has none."], "caution": "The crystal's structure or ground state is in some doubt; see the notes after the results.", "values": {"mean_charges_e": {"Cs": 0.91, "Na": 0.9, "Mn": 1.44, "C": 0.76, "N": -1.46}, "mean_basin_volumes_Å3": {"Cs": 40.0, "Na": 8.6, "Mn": 7.9, "C": 11.7, "N": 23.8}}, "structure": {"cell": {"a": 7.459, "b": 7.89, "c": 13.202, "beta": 124.44}, "sites": [["Cs", "4e", 0.2357, 0.0612, 0.7513], ["Na", "2a", 0, 0, 0], ["Mn", "2d", 0.5, 0, 0.5], ["C", "4e", 0.263, 0.1432, 0.4769], ["C", "4e", 0.3326, 0.7086, 0.9735], ["C", "4e", 0.372, 0.0112, 0.3234], ["N", "4e", 0.1231, 0.2288, 0.4623], ["N", "4e", 0.2337, 0.6681, 0.457], ["N", "4e", 0.2959, 0.0204, 0.2184]], "relaxed_in": "r²SCAN", "starting_structure": "a calculated one from the Materials Project"}, "ground_state": {"method": "r²SCAN", "program": "our DFT code", "energy_above_hull_meV_per_atom": 138, "magnetic_order": "ferromagnetic", "kind_of_order_is_decided_in_this_method": false}, "notes_on_the_results": {"notes": ["The basins leave out 3% of the cell, where the density is under 0.001 electrons per bohr³.", "The remaining notes are on the crystal's structure and ground state.", "The magnetic order is undecided, since the lowest states are too close to rank with confidence. The spins lie 7.5 Å or more apart and hardly couple, so they would be paramagnetic at all but the lowest temperatures.", "The gap depends on the order: in r²SCAN and on the same k-points, another state, with opposed spins and no net moment, has a gap that is 0.06 eV wider.", "Without a U, the gap in r²SCAN of a compound with moments on an open d shell can be several times too narrow."]}, "run_times": {"this_property": ["Our DFT code, r²SCAN single point with Bader charges (32 atoms, 64 k-points, spin-polarised): 2.5 min on 16 vCPUs (AMD EPYC)."]}}